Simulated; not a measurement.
{"formula": "V4Cr3Ru", "space_group": "Pmmm", "property": "magnetic ground state among collinear orders", "method": {"name": "r²SCAN", "program": "dft", "known_error": "On metals of V to Ni other than oxides and halides in our tests, it told rightly whether a magnet has a net moment or is an antiferromagnet in 82 of 96, made strong magnets' net moments 14% too large on average, and gave moments to 13 of 22 that have no magnetic order. Its competing phases and elements may have used any of our builds. Put on one zero, their energies agreed within 0.13 meV per atom in nine of ten, but about one magnetic run in fifty ended in another state."}, "notes": ["The moments are spins alone, and a site's is that within a sphere whose radius is about 0.4 of its atom's shortest bond.", "A label such as V1 counts that element's sites, in the structure's order.", "Moments that are too large can reverse the polarisation's sign, as they do in iron.", "r²SCAN puts the magnetic metals Cr, Fe and Co too low in energy beside many of their compounds, so one that has been made can seem unstable, most of all where that element is among its competing phases.", "In our tests r²SCAN made most magnetic metals' net moments too large, a few by over half. A weak moment can be several times too large, and even a large one may not be real."], "caution": "Some of these results are doubtful; see the notes after them.", "structure": {"cell": {"a": 2.954, "b": 4.201, "c": 8.303}, "sites": [["V", "1a", 0, 0, 0], ["V", "1c", 0, 0, 0.5], ["V", "2r", 0, 0.5, 0.2456], ["Cr", "1f", 0.5, 0.5, 0], ["Cr", "2s", 0.5, 0, 0.2494], ["Ru", "1h", 0.5, 0.5, 0.5]], "relaxed_in": "r²SCAN", "starting_structure": "a calculated one from the Alexandria database"}, "values": {"magnetic_order": "ferrimagnetic", "kind_of_order_is_decided_in_this_method": true, "net_moment_μB_per_formula_unit": 1.24, "magnetisation_T": 0.14, "site_moments_μB": {"V1": -1.06, "V2": -0.88, "V3": -0.96, "Cr1": 1.59, "Cr2": 1.67, "Ru": 0.38}, "spin_polarisation_at_fermi_level_percent": -57, "list_of_orders": [{"order": "the ground state's order (spins opposed in all of the Cr1–V3 pairs at 2.52 Å and all of the Cr2–V1 pairs at 2.54 Å)", "energy_meV_per_magnetic_atom": 0}, {"order": "spins opposed in all of the Cr2–V1 pairs at 2.54 Å (0.4 μB on only half of the V and 0.8 μB on only 2/3 of the Cr)", "energy_meV_per_magnetic_atom": 42}, {"order": "no moments", "energy_meV_per_magnetic_atom": 43}]}, "ground_state": {"method": "r²SCAN", "program": "dft", "energy_above_hull_meV_per_atom": 41}, "notes_on_the_results": {"notes": ["By their coarse meshes of k-points, the list's energies can be several meV off.", "The polarisation is averaged over about 0.1 eV, and is negative since it favours the minority spin.", "Spins are opposed in all of the Cr1–V3 pairs at 2.52 Å and in all of the Cr2–V1 pairs at 2.54 Å.", "This is the lowest state found from 64 collinear starts. The list's distances and energies, per V or Cr atom, are from rougher runs with fewer k-points, on the structure relaxed from parallel spins. Some spins of a parallel start turned over by themselves, so there is no relaxed parallel state to compare with."]}}